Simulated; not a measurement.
{"formula": "GdCo9Si2", "space_group": "I4_1/amd", "property": "orbital make-up of the electronic states", "method": {"name": "r²SCAN, with Löwdin's projections of the states", "program": "our DFT code", "known_error": "In our tests on 61 crystals, our DFT code and VASP agreed within 0.05 eV on a centre and 1 point on a share nine times in ten, but another choice of orbitals often changes a share by 10 to 60% of itself, and typically moves a centre by 0.1 eV, or by 0.3 for an early metal's d and 0.7 for a metal's p."}, "notes": ["Our DFT code projects the states on free atoms' orbitals, made orthogonal by Löwdin's method, and our own script averages over energy, so counts and shares are approximate.", "A shell's centre is the mean energy of the middle 80% of its filled states, over all its element's atoms, and its marks are the means around their 10% and 90% points. Its count includes its share of the bonds, so a formally empty shell has one too.", "r²SCAN puts Gd's filled 4f states about 3 eV too high, and its empty ones too low.", "Energies are from the Fermi level, and states are counted down to −12 eV, or −17 for Gd 5d and Si 3p. A shell may have gaps between its marks, so its centre is a mean and needn't be a level. Weight in a distant band can pull a mark far out, and the centre too.", "Densities of states are of both spins, and are converged to about 5%, except beside narrow peaks and in dips. Those at the Fermi level are averaged over about 0.1 eV, so beside a steep edge they take in its tail.", "The rest of the states lies in shells that aren't named, such as most elements' outer s, or in no orbital, as between the atoms. Most metals' empty p shells aren't projected on, so their neighbours' counts and shares take in part of that weight.", "The d shell of Gd is wide enough to take in part of the neighbours' states, so its weight in the filled states and at the Fermi level can be too high.", "These states are calculated without spin–orbit coupling, which would split Gd 4f.", "The remaining notes are on the crystal's structure and ground state.", "r²SCAN puts the magnetic metals Cr, Fe and Co too low in energy beside many of their compounds, so one that has been made can seem unstable, most of all where that element is among its competing phases.", "r²SCAN can give a metal moments that are too large, or that the real one lacks, and can choose the wrong order."], "structure": {"origin_choice": 2, "cell": {"a": 9.539, "c": 6.472}, "sites": [["Gd", "4a", 0, 0.75, 0.125], ["Co", "4b", 0, 0.25, 0.375], ["Co", "32i", 0.1221, 0.0415, 0.1914], ["Si", "8d", 0, 0, 0.5]], "relaxed_in": "r²SCAN", "starting_structure": "a calculated one from the Open Quantum Materials Database"}, "values": {"filled_shells": {"Gd 5d": {"electrons_per_atom": 2.4, "centre_eV": -2.79, "lower_mark_eV": -6.0, "upper_mark_eV": -0.6}, "Gd 4f": {"electrons_per_atom": 7.0, "centre_eV": -4.84, "lower_mark_eV": -4.9, "upper_mark_eV": -4.7}, "Co 3d": {"electrons_per_atom": 7.8, "centre_eV": -2.56, "lower_mark_eV": -4.6, "upper_mark_eV": -0.8}, "Si 3p": {"electrons_per_atom": 3.2, "centre_eV": -4.78, "lower_mark_eV": -7.0, "upper_mark_eV": -1.5}}, "states_at_the_fermi_level_per_eV_per_atom": 0.71, "mean_states_per_eV_per_atom_in_ranges_from_the_fermi_level": {"−1.5 to 0 eV": 1.01, "−0.3 to 0 eV": 0.81, "0 to 0.3 eV": 0.81, "0 to 1.5 eV": 0.87}, "shares_at_the_fermi_level_percent": {"Co 3d": 74, "Si 3p": 9, "Gd 5d": 6, "the rest": 11}, "states_at_the_fermi_level_per_eV_per_atom_of_its_element": {"Gd 5d": 0.49, "Gd 4f": 0.022, "Co 3d": 0.7, "Si 3p": 0.38}}, "ground_state": {"method": "r²SCAN", "program": "our DFT code", "energy_above_hull_meV_per_atom": 91, "magnetic_order": "ferrimagnetic"}, "notes_on_the_results": {"notes": ["Within 1.5 eV of the Fermi level the density of states, per eV and atom and averaged over about 0.1 eV, is highest (1.42) at the lower end of that range. Within 1.5 eV of the Fermi level it is lowest (0.56) at the upper end of that range."]}, "run_times": {"this_property": ["Our DFT code, r²SCAN single point with density of states (24 atoms, 7×7×7 k-mesh, 12×12×12 k-mesh for the density of states, spin-polarised): 3.3 min on 16 vCPUs (AMD EPYC)."]}}